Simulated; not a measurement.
{"formula": "LaRu2", "space_group": "Fd-3m", "property": "optical response and colour of a metal", "method": {"name": "r²SCAN", "program": "dft", "known_error": "In our tests on 21 metals, its reflectance near 633 nm missed the measured one by 4 percentage points in the median, but by 19 to 28 in copper, TiN and AuAl₂, and in an earlier test by 38 in VN."}, "notes": ["The spectrum is that of independent particles, without local fields or spin–orbit coupling. The free electrons' damping isn't calculated, but taken as 0.1 eV. The transitions between bands are smeared by 0.1 eV, and their lifetimes, which would smooth peaks and dips, are left out.", "A reflectance is a flat surface's at normal incidence, and the colour is that of its mirror reflection in daylight. They and ε are means over polarisations. The film is free-standing and has that mean ε, and the sunlight is AM1.5G. The sphere is far smaller than the wavelength, and a value for a range is a mean over photon energy.", "The lowest plasmon is taken as the first energy at which ε₁ rises through zero with an ε₂ under 2, or under 5 if that zero is sharp. The strongest peak of energy loss can lie far higher. Over 8 eV ε₁ often grazes zero, so the plasmon can be many eV wide, and another zero could have counted. Its energy hasn't been tested against measurement.", "The remaining notes are on the crystal's structure and ground state.", "A real form can lie above another if it is made at high pressure or temperature. DFT can also misrank two forms, as r²SCAN puts rutile above anatase, and hcp Co above bcc."], "caution": "Some of these results are doubtful; see the notes after them.", "values": {"unscreened_plasma_energy_of_free_electrons_eV": 3.17, "polarisation_of_plasmon_and_onset": "in the direction in which the crystal conducts best", "lowest_plasmon_eV": 10.79, "interband_onset_eV": null, "reflectance_percent": {"450 nm": 57, "550 nm": 66, "633 nm": 71, "650 nm": 71}, "permittivity_at_633_nm": {"ε1": -17, "ε2": 30}, "interband_ε2": {"0.5 eV": 122, "0.75 eV": 87, "1 eV": 60, "1.25 eV": 60, "1.5 eV": 46, "2 eV": 28, "3 eV": 19, "5 eV": 9.9}, "plasmonic_quality_−ε1/ε2_at_633_nm": 0.55, "colour_CIELAB": {"L*": 85, "a*": 3, "b*": 8, "C*": 9}, "sunlight_absorbed_by_an_opaque_piece_percent": 32, "daylight_through_a_10_nm_film_percent": 19, "width_of_hyperbolic_range_eV": null, "absorption_of_a_small_sphere_in_water_um2_per_um3": {"400 to 700 nm": 12, "700 to 1350 nm": 2.8}, "mean_interband_ε2_from_800_to_2500_nm": 71}, "structure": {"origin_choice": 2, "cell": {"a": 7.69}, "sites": [["La", "8a", 0.125, 0.125, 0.125], ["Ru", "16d", 0.5, 0.5, 0.5]], "relaxed_in": "r²SCAN", "starting_structure": "a measured one from the Crystallography Open Database"}, "ground_state": {"method": "r²SCAN", "program": "dft", "energy_above_hull_meV_per_atom": 62, "magnetic_order": "antiferromagnetic", "kind_of_order_is_decided_in_this_method": false}, "notes_on_the_results": {"notes": ["The free electrons' plasma energy is 3.17 eV (3.3 at 40° from c, 3.3 at 37° from b and 2.9 at 55° from b). The plasmon is given for light polarised in the direction in which the crystal conducts best. With the transitions between bands, the lowest plasmon lies at 10.79 eV, where that polarisation's ε₁ rises through zero and ε₂, with the free electrons' part, is 0.70.", "For light polarised in the direction in which the crystal conducts best, the ε₂ of the transitions between bands is already over 1 at 0.3 eV, the lowest energy that is looked at, so no onset is given. A clear window, in which it stays under 1 just above the plasmon, is looked for only where the plasmon lies under 5 eV.", "The absorption of a small sphere of it in water has no strong, clear peak between 0.5 and 5 eV, but rises to 50 μm² per μm³ by 5 eV. The sphere's plasmon needs ε₁ near −3.5 and a small ε₂.", "From 0.99 eV to 1.13 eV, ε₁ is negative for one polarisation and positive for another. But to count as hyperbolic it has to be larger in size than ε₂ in both, and no such range is 0.05 eV wide. Within that stretch it comes nearest at 1.04 eV, where ε is −4.6 + 61i at 42° from a and 2.7 + 58i at 55° from b.", "These are the figures of the magnetic order that is given, and can change much with that order. The plasma energy and colour can be far off if the moments are false. Its magnetic order, with its orbitals, has less symmetry than the structure, and so adds to any difference between polarisations. Domains, or warmth, would average that part out. r²SCAN misplaces the f levels of La, so the transitions from or to them are unreliable.", "The order of its spins splits polarisations that the structure makes alike, so its contrast between polarisations and any hyperbolic range may owe something to that order, and aren't given as values.", "The remaining notes are on the crystal's structure and ground state.", "Another structure of this formula, one built by analogy with a form of LaOs₂, in space group P6_3/mmc, lies 25 meV per atom below the crystal.", "The magnetic order is undecided, since the lowest states are too close to rank with confidence. DFT often gives a metal weak moments that the real one lacks, so this one's may not be real.", "In its magnetic order, a distortion strains the crystal by up to 2.2%, which is averaged out in the structure that is given.", "The ground state leaves out spin–orbit coupling, which is strong on Ru, and can change or remove the moments, and with them the order and any gap."]}, "run_times": {"this_property": ["r²SCAN single point with independent-particle optics (12 atoms, 512 k-points, 154 empty bands, spin-polarised): 34 min on 16 vCPUs (AMD EPYC)."]}}